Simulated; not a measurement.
{"step": "Ti(N(CH3)2)2(NH2)Cl* → Ti(N(CH3)2)2(HCl)(NH)*", "face": "TiN(100)", "about": "Part of a network of reactions for the thermal atomic layer deposition of TiN on itself. The slab was cut from the crystal at rev-vdW-DF2's lattice (a = 4.230 Å), and is 6.4 Å thick, with its lowest 50% of atoms held and N and Ti outermost. In rev-vdW-DF2 it had the lowest surface energy of 6 endings with the film's own formula, of 6 low-index faces that aren't polar, each in its smallest cell. In rev-vdW-DF2's tests of this slab with Cl, CO and an adatom, a finer k-mesh than the energies' moved an energy of adsorption by up to 0.03 eV (1.4%), a wider cell (where the site was the same) by 0.010 eV (0.5%), and more held layers by 0.12 eV (6.2%), where the percentages are of those energies' mean size. Its low work function can bring the program's warning of density in the vacuum, but 7.5 Å more vacuum moved the energies of NH₃, NH₂ and Br by under 0.001 eV (0.1% of their binding). Vibrations are taken on a rigid slab, so by the reduced mass the stretch of a bond to one of its N, other than H's, can be a quarter or more too low.", "method": "Plane-wave PAW DFT in our DFT code. rev-vdW-DF2 made the structures and vibrations, from starts that learned potentials proposed, and r²SCAN+rVV10, optB88-vdW and RPBE are single points on those structures. optB88-vdW is close kin to rev-vdW-DF2, so their agreement shows little, and RPBE has no dispersion, so it binds large fragments too weakly. A star marks what is adsorbed. Each fragment is alone in its cell on a clean face, where a film that grows is crowded and rough. Energies are electronic, with no zero-point energy unless they say so. The slab is Ti48N48, with its lowest 48 atoms held, in a cell of 1.07 nm² by 25 Å, with a dipole correction. Its k-mesh is 2×2 shifted for structures and 3×3 for energies, which are extrapolated from a Gaussian smearing of 0.2 eV. Each energy had a search for lower electronic states. rev-vdW-DF2's also tested for a magnet, and the other methods have spin only where it found one. Wavenumbers are with the slab held still, so by the reduced mass the stretch of a bond to one of its atoms is too low, by up to about half where that atom is much the lighter. Reactants and products are each at their lowest found, and apart, from runs that aren't among those timed here. Atoms count as bonded within 1.22 times the sum of their covalent radii plus 0.1 Å, and hollows of different stacking aren't told apart.", "search": "The learned potential PET-MAD began 18 scans and 40 guesses with the bonds half made, and refined the lowest, which it also tried at 24 other places. Another learned potential climbed from 32 copies of the lowest tops. DFT tried 1 of the lowest paths, and a lower one may exist. Moves between sites and conformers are taken to be faster than the step. One calculator jumped between all these structures, which is the likely cause of any warning on its trajectory's energy.", "known_errors": ["Against 15 barriers of small molecules on Ru, Rh, Ir and NiAl, derived from measurements (three are those of functionals that match molecular beams, one of them RPBE), the mean absolute error was 0.41 eV (46% of the mean size) in rev-vdW-DF2, 0.50 (55%) in r²SCAN+rVV10, 0.35 (39%) in optB88-vdW and 0.16 (18%) in RPBE. On average rev-vdW-DF2 put the 7 from the gas 0.56 eV (77%) too low, the 5 splittings on the surface 0.29 eV (31%) too low and the 3 recombinations 0.28 eV (22%) too high. In rev-vdW-DF2, 29 differences between them of over 0.2 eV (0.87 on average) were 58% off, and 86% had the right sign. So rev-vdW-DF2 missed our pass mark (0.2 eV and 25%, with differences under 50% off and 85% right in sign). RPBE met it. Trends between faces are barely tested. No measured case had a halogen, a precursor or a large ligand, or was on Mo or a silicide.", "In all 26 whole reactions that were checked against tabulated enthalpies (of metal halides, carbonyls and RuO₄), all four methods put the way from the gaseous precursor to the film too far uphill, by a mean 1.6 to 1.9 eV a molecule (47% to 57% of the mean size). Their spread doesn't show this error, and how it's shared among the steps is unknown.", "A random 162 steps were searched again on PET-MAD alone, about three times as hard and from another seed. In rev-vdW-DF2 its top was over 0.1 eV lower (about 14% of a typical barrier) in 24, and that much higher in 11. Only 10 of the lower ones were converged saddles that lead to the products, and those were at most 0.5 eV lower.", "As a test of the program alone, VASP made r²SCAN+rVV10 single points on the same structures for 1099 steps of smaller fragments without spin. Its barriers differed from our DFT code's by a mean 0.004 eV (0.6% of their mean size), and by at most 0.03."], "outcome": "The top is a saddle that was converged on DFT's forces, with a negative curvature along its mode. DFT relaxations from its two sides gave the structures before and after it. Those could stop at 0.05 eV/Å, so either may be a shelf and no true minimum.", "top_above_the_reactants_eV": {"rev-vdW-DF2": 2.51, "r²SCAN+rVV10": 2.75, "optB88-vdW": 2.55, "RPBE": 2.12, "range": "0.63 eV, 25% of their mean size (0.24 eV without RPBE)"}, "reaction_energy_eV": {"rev-vdW-DF2": 2.49, "r²SCAN+rVV10": 2.73, "optB88-vdW": 2.53, "RPBE": 2.13, "range": "0.60 eV, 24% of their mean size (0.24 eV without RPBE)", "signs": "agree"}, "rates": {"about": "By transition-state theory, at kT/h over the highest in free energy of the top and the two sides, with no tunnelling, diffusion or count of equivalent paths. Where two fragments meet, a constant is per site, and is to be multiplied by both coverages. The adsorbate's atoms vibrate harmonically on a rigid slab, with imaginary modes and those under 50 cm⁻¹ raised to that, which understates the entropy of what is loosely bound.", "°C": [200, 300, 400], "forward": {"rev-vdW-DF2_zero_point_change_to_the_top_eV": -0.23, "rev-vdW-DF2_prefactor_over_the_top_at_300_°C_per_s": "8.2e+14", "log10_rate_constant_per_s": {"rev-vdW-DF2": [-9.6, -5.2, -2.0], "r²SCAN+rVV10": [-12.1, -7.3, -3.8], "optB88-vdW": [-10.0, -5.5, -2.3], "RPBE": [-5.6, -1.8, 0.9], "range": [6.5, 5.5, 4.7], "range_without_RPBE": [2.5, 2.1, 1.8]}}, "backward": {"rev-vdW-DF2_zero_point_change_to_the_top_eV": -0.01, "rev-vdW-DF2_prefactor_over_the_top_at_300_°C_per_s": "8.7e+12", "log10_rate_constant_per_s": {"rev-vdW-DF2": [12.8, 12.9, 12.9], "r²SCAN+rVV10": [12.8, 12.9, 12.9], "optB88-vdW": [12.8, 12.9, 12.9], "RPBE": [13.0, 13.1, 13.1], "range": [0.2, 0.2, 0.2], "range_without_RPBE": [0.0, 0.0, 0.0]}}}, "in_rev-vdW-DF2": {"apart": {"Ti(N(CH3)2)2(NH2)Cl*": "Ti to 1 N and 4 Ti; N to 1 Ti (×3); Cl to 1 Ti", "Ti(N(CH3)2)2(HCl)(NH)*": "Ti to 1 N and 4 Ti; N to 1 Ti (×3)"}, "along_the_path": {"before": {"eV_against_the_top_on_the_structures_mesh": -1.96, "parting_N21–H22_Å": 1.02, "forming_Cl20–H22_Å": 3.52, "bonded": "Ti to 1 N and 4 Ti; N to 1 Ti (×3)"}, "top": {"eV_against_the_top_on_the_structures_mesh": 0.0, "parting_N21–H22_Å": 2.9, "forming_Cl20–H22_Å": 1.3, "bonded": "Ti to 1 N and 4 Ti; N to 1 Ti (×3)"}, "after": {"eV_against_the_top_on_the_structures_mesh": -0.01, "parting_N21–H22_Å": 3.38, "forming_Cl20–H22_Å": 1.31, "bonded": "Ti to 1 N and 4 Ti; N to 1 Ti (×3)"}}, "at_the_top": {"bonds_to_the_slab_Å": {"Ti1–N(s)": [1.99], "Ti1–Ti(s)": [2.77, 3.01, 3.01, 3.36], "N6–Ti(s)": [2.3], "N15–Ti(s)": [2.31], "N21–Ti(s)": [2.1]}, "own_bonds_Å": {"Ti1–N6": 2.09, "C2–N6": 1.46, "N6–C7": 1.47, "Ti1–N15": 2.11, "C11–N15": 1.46, "N15–C16": 1.46, "Ti1–Cl20": 2.89, "Ti1–N21": 1.79, "Cl20–H22": 1.3}, "bader_charge_e": -0.38, "bader_charges_e": {"Ti1": 1.8, "C2": 0.32, "N6": -1.16, "C7": 0.31, "C11": 0.31, "N15": -1.16, "C16": 0.32, "Cl20": -0.3, "N21": -1.28}, "work_function_eV": {"clean": 3.17, "with_it": 2.72}, "d_band_centre_of_the_bonded_atoms_when_clean_eV": 0.79, "largest_move_of_a_slab_atom_Å": 0.17, "wavenumbers_cm-1": "207i 44 62 76 81 90 117 129 151 175 190 193 221 225 236 251 275 279 284 288 295 307 317 341 371 398 403 475 487 500 768 908 916 1023 1025 1061 1062 1107 1110 1112 1114 1197 1198 1370 1373 1396 1397 1399 1403 1424 1432 1435 1437 1446 1450 2714 2796 2812 2814 2852 2861 2863 2880 2887 2939 2957 3004 3010 3423", "structure_Å": "Ti1 0.00 0.00 2.05; C2 1.25 2.59 2.91; H3 1.21 2.52 4.01; H4 1.42 3.66 2.66; H5 2.14 2.04 2.55; N6 0.03 2.08 2.29; C7 -1.12 2.75 2.91; H8 -2.05 2.37 2.48; H9 -1.06 3.85 2.74; H10 -1.15 2.59 4.00; C11 0.00 -2.99 2.89; H12 0.44 -3.99 2.70; H13 -1.02 -2.95 2.47; H14 -0.07 -2.89 4.00; N15 0.82 -1.93 2.30; C16 2.15 -1.99 2.89; H17 2.79 -1.17 2.54; H18 2.68 -2.94 2.62; H19 2.11 -1.96 4.00; Cl20 0.05 0.00 4.93; N21 -1.75 -0.36 2.10; H22 -0.63 -1.08 4.67; H23 -2.65 -0.39 2.59; Ti(s) 0.77 -2.06 -0.01; Ti(s) -0.08 2.19 0.00; Ti(s) 2.49 0.49 -0.16; Ti(s) -1.82 -0.38 0.00; N(s) 0.33 0.06 0.09"}}, "run_times": ["a search for a fragment's poses with the learned potential PET-MAD (119 atoms): 880 s on 16 vCPUs (Intel Xeon).", "a search for a step's saddles with the learned potential PET-MAD (119 atoms): 1,675 s on 16 vCPUs (AMD EPYC).", "rev-vdW-DF2 search for a saddle and its ends in our DFT code, with the learned potential PET-MAD choosing the steps (119 atoms): 753 s on 16 vCPUs (AMD EPYC).", "rev-vdW-DF2 relaxation of a slab in our DFT code (96 atoms): 72 s on 16 vCPUs (Intel Xeon).", "rev-vdW-DF2 single point on a slab in our DFT code, with a search for lower electronic states, 3 runs (96 to 119 atoms): 53 to 470 s each on 16 vCPUs (AMD EPYC, Intel Xeon).", "r²SCAN+rVV10 single point on a slab in our DFT code, with a search for lower electronic states, 2 runs (96 to 119 atoms): 141 to 247 s each on 16 vCPUs (AMD EPYC).", "optB88-vdW single point on a slab in our DFT code, with a search for lower electronic states, 2 runs (96 to 119 atoms): 53 to 92 s each on 16 vCPUs (AMD EPYC).", "RPBE single point on a slab in our DFT code, with a search for lower electronic states, 2 runs (96 to 119 atoms): 60 to 125 s each on 16 vCPUs (AMD EPYC, Intel Xeon).", "searches for saddles and their ends with a learned potential, and not DFT (119 atoms): 33 s on one shared H100.", "rev-vdW-DF2 force constants of an adsorbate by finite differences in our DFT code, 4 runs (119 atoms): 691 to 2,297 s each on 16 vCPUs (AMD EPYC, Intel Xeon)."]}